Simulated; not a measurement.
{"formula": "Sc7Au2Te2", "space_group": "Imm2", "property": "Mössbauer parameters", "of": {"nucleus": "197Au"}, "method": {"name": "r²SCAN", "program": "dft", "known_error": "Those of linear gold(I) were 11 to 38% too small, and those of square-planar gold(III) up to 1.9 mm/s off, most of all where the measured one is near zero."}, "notes": ["Spin–orbit coupling is left out, which can move the gradients at and beside Au and Te. In our tests it moved some heavy elements' by next to nothing, and Bi's in Bi₂Se₃ by over half.", "The line was fitted to shifts from −1.47 to +2.45 mm/s, so one outside that range may be further off."], "structure": {"cell": {"a": 3.861, "b": 14.425, "c": 9.114}, "sites": [["Sc", "2a", 0, 0, 0], ["Sc", "4d", 0, 0.1274, 0.41], ["Sc", "4d", 0, 0.3161, 0.624], ["Sc", "4d", 0, 0.3583, 0.2628], ["Au", "4d", 0, 0.2366, 0.9299], ["Te", "2a", 0, 0, 0.661], ["Te", "2b", 0, 0.5, 0.7585]], "relaxed_in": "r²SCAN", "starting_structure": "a calculated one, made by putting other elements into a structure from the Materials Project or the Crystallography Open Database and relaxing it with the learned potential PET-OMat"}, "values": {"sites": {"Au": {"isomer_shift_mm_per_s": null, "quadrupole_splitting_mm_per_s": 1.88, "Vzz_1e21_V_per_m2": 17.3, "asymmetry": 0.36, "Vzz_axis": "along a"}}}, "ground_state": {"method": "r²SCAN", "program": "dft", "energy_above_hull_meV_per_atom": 27, "magnetic_order": "none"}, "notes_on_the_results": {"notes": ["The parameters are for atoms at rest. Velocities are for the γ ray of 77.3 keV. The splitting has the sign of eQVzz, for the ground level's tabulated quadrupole moment Q of +547 mb (Stone, IAEA, INDC(NDS)-0833, 2021).", "At Au the isomer shift comes out as +7.12 mm/s.", "By Löwdin's projections in the DFT code, Au's d orbitals hold 9.49 electrons, and dxy + dx²−y² − (dxz + dyz)/2 − dz² is +0.03, with z along the axis of Vzz. These counts move charge from anions to cations, so they compare only between sites with like neighbours, and to about 0.03 electron. A positive imbalance makes Vzz more positive, but uneven p orbitals, which aren't counted, often outweigh it.", "The isomer shift is against a source in Pt, from the density at the nucleus by a straight line that is fitted to the measured shifts of 12 sites. It misses those by nearly a fifth of their range, so the shift isn't given as a value."]}, "run_times": {"this_property": ["r²SCAN single point with electric field gradients (11 atoms, 864 k-points): 2.7 min on 4 vCPUs (Intel Xeon).", "r²SCAN single point with electric field gradients on a coarser k-mesh as a check (11 atoms, 400 k-points): 70 s on 4 vCPUs (Intel Xeon).", "r²SCAN single point (11 atoms, 400 k-points): 24 s on 16 vCPUs (AMD EPYC).", "Together these used 22 vCPU-minutes."]}}